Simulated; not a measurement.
{"formula": "La2Pd4AgGe3", "space_group": "P-4m2", "property": "plasma frequency and Fermi velocity", "method": {"name": "r²SCAN", "program": "The DFT code and BoltzTraP2 26.3.1", "known_error": "In our tests on 28 metals, its plasma frequencies missed the measured ones by 13% in the median and were mostly too high, most of all in the magnets Fe and FeSn, at 1.7 and 2.6 times the measured."}, "notes": ["BoltzTraP2 interpolated the bands from 660 irreducible k-points. The sums over the Fermi surface are at 300 K, without spin–orbit coupling. The plasma frequency is Drude's, unscreened. All electrons are taken to have one mean free path λ, which isn't calculated. Correlations that make electrons heavier are left out."], "structure": {"cell": {"a": 4.393, "c": 10.277}, "sites": [["La", "2g", 0, 0.5, 0.252], ["Pd", "1a", 0, 0, 0], ["Pd", "1b", 0.5, 0.5, 0], ["Pd", "2g", 0, 0.5, 0.6395], ["Ag", "1c", 0.5, 0.5, 0.5], ["Ge", "1d", 0, 0, 0.5], ["Ge", "2g", 0, 0.5, 0.8766]], "relaxed_in": "r²SCAN", "starting_structure": "a calculated one from the Alexandria database"}, "values": {"plasma_frequency_eV": 4.24, "rms_fermi_velocity_1e5_m_per_s": 4.88, "resistivity_times_mean_free_path_1e-16_ohm_m2": 14.6, "lowest_plasma_frequency_eV": 3.49, "highest_plasma_frequency_eV": 4.57, "resistivity_times_mean_free_path_along_best_axis_1e-16_ohm_m2": 12.8, "resistivity_times_mean_free_path_along_worst_axis_1e-16_ohm_m2": 19.8}, "ground_state": {"method": "r²SCAN", "program": "dft", "energy_above_hull_meV_per_atom": 33, "magnetic_order": "none"}, "notes_on_the_results": {"notes": ["The plasma frequency is 4.57 eV in the ab plane and 3.49 along c, with a root mean square of 4.24. On their own k-mesh, these sums have 0.57 states per eV and atom at the Fermi level.", "The resistivity times λ is 12.8 × 10⁻¹⁶ Ω m² in the ab plane and 19.8 along c, with a harmonic mean of 14.6."]}, "run_times": {"this_property": ["r²SCAN single point with band energies (10 atoms, 256 k-points, bands at 50 k-points): 30 s on 4 vCPUs (AMD EPYC).", "r²SCAN single point with band energies, 6 runs (10 atoms, 256 k-points): from 16 s (bands at 115 k-points) to 37 s (bands at 660 k-points) on 16 vCPUs (AMD EPYC), summing to 2.9 min.", "BoltzTraP2, band interpolation and Boltzmann transport, 4 runs (10 atoms, 7 bands): from 4 s (50 irreducible k-points) to 7 s (660 irreducible k-points) on 4 vCPUs (AMD EPYC), summing to 20 s.", "Together these used 50 vCPU-minutes."]}}